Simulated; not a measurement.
{"material": "amorphous La₀.₉Lu₀.₁O₀.₉₁N₀.₃₉ on GaP", "family": "amorphous insulators on silicon, germanium and other cubic channels", "design": {"channel": "GaP", "host": "La", "guest": "Lu", "share": 0.1, "nitrogen": 0.3}, "what": "one periodic stack of amorphous La₀.₉Lu₀.₁O₀.₉₁N₀.₃₉ and GaP(001), with two interfaces", "formula": "Ga48La43Lu5N22O51P40", "method": "A stack is periodic, with two abrupt interfaces on GaP(001), and has no native oxide, interlayer, hydrogen or fixed charge. Both of the channel's faces end in Ga. The insulator has just enough extra anions to take the electrons of the faces' cut bonds. The insulator was melted and quenched between the faces by the learned potential PET-MAD, with every mass set to 25 u, under restraints that keep the channel whole, its back bonds free of anions, the anions apart and the film unpolarised. Then r²SCAN relaxed it for up to about eight steps at one k-point, with the channel's inner planes held, and lined up the two sides by the potentials at their atoms. The insulator's edges are medians over 6 cells of the glass alone, which PET-MAD quenched and r²SCAN relaxed. They are from PBE0 with 1/ε∞ of exact exchange, in one snapshot of PET-MAD's zero-point and 300 K vibrations. The channel's edges are HSE06's at r²SCAN's lattice, with the valence edge raised as spin–orbit coupling raises r²SCAN's. The code is our DFT code, but for the channel's lattice and spin–orbit shift and the glass's ε∞, which are VASP's.", "check_against_measurements": {"summary": "This method failed its check, against internal photoemission from one group on 12 channels and photoemission from seven groups on silicon. Between channels, a change in the insulator's conduction edge over the channel's valence edge was 0.68 eV off (root mean square), where 0.5 was allowed and predicting no change gives 0.70. A change of insulator was 0.69 eV off for electrons, against 0.64, and 0.87 for holes, against 0.92. Without silica, both were about twice as far off as predicting no change. Against internal photoemission, the conduction edges of insulators other than silica lay 0.5 eV too low on silicon, on average, and 0.5 eV too high on germanium. Barriers for holes were 0.7 eV too high on average, and Al₂O₃'s and HfO₂'s on silicon 0.9 to 2.3 eV too high. Nine of the alloy channels weren't compared, SiGe among them. The channel's gap, which the barrier for electrons subtracts, is unchecked, as are the density, the permittivity and the bonds.", "properties": {}}, "caveats": ["The potential feels no long-range field, and it sets where the ions near the interface end up, and so the interface's dipole. Melting eight pairs again in r²SCAN moved their mean barriers by up to 0.7 eV, and the standard errors leave that out.", "A stack has a gap if r²SCAN gives it over 0.3 eV at its one k-point. The others are averaged in, and the mean is unsound if they are the majority.", "By our own rule, a cell is partly crystallised if its cations' strongest Bragg peak is over half a perfect crystal's. Glassy ones have 0.15 to 0.4 of it, and some lie between.", "The hybrid's gaps of these glasses can miss those of real films by about 2 eV either way. Silica's is 9.9 eV against a measured 8.9 (Afanas'ev and Stesmans, 2000)."], "this_stack": {"electron_barrier_ev": 0.309, "hole_barrier_ev": 0.578, "r2scan_gap_at_one_k_point_ev": 1.663}, "mean_of_all_stacks": {"electron_barrier_ev": 0.329, "hole_barrier_ev": 0.557, "percent_with_a_gap": 100.0}, "partly_crystallised": false, "strongest_bragg_peak_of_the_cations": 0.258, "mean_atom_of_the_channel_faces": {"bonds_to_insulator_anions": 1.938, "bonds_to_insulator_cations": 0.062, "bonds_along_the_face": 0.0, "share_with_under_four_bonds": 0.062}, "largest_force_left_ev_angstrom": 0.66, "quench_ps": 13.8, "structure_from_learned_potential": {"lattice_angstrom": [[10.9, 0.0, 0.0], [0.0, 10.9, 0.0], [0.0, 0.0, 35.372]], "sites_fractional": [["Ga", 0.0395, 0.0344, 0.3893], ["Ga", 0.2625, 0.2509, 0.3782], ["Ga", 0.998, 0.5035, 0.3792], ["Ga", 0.2193, 0.7186, 0.388], ["Ga", 0.4873, 0.9926, 0.3813], ["Ga", 0.7964, 0.2862, 0.3925], ["Ga", 0.4626, 0.4767, 0.3844], ["Ga", 0.7185, 0.688, 0.3904], ["P", 0.1257, 0.3753, 0.3436], ["P", 0.3815, 0.1223, 0.3416], ["P", 0.1259, 0.875, 0.3493], ["P", 0.3616, 0.6217, 0.3471], ["P", 0.6264, 0.3685, 0.3508], ["P", 0.879, 0.1274, 0.353], ["P", 0.6233, 0.8596, 0.3513], ["P", 0.8646, 0.6246, 0.3448], ["Ga", 0.9962, 0.247, 0.3087], ["Ga", 0.2469, 0.9938, 0.3073], ["Ga", 0.9993, 0.7536, 0.3088], ["Ga", 0.2474, 0.4995, 0.3064], ["Ga", 0.5091, 0.2534, 0.3074], ["Ga", 0.7506, 0.9995, 0.3115], ["Ga", 0.4948, 0.7469, 0.3091], ["Ga", 0.7428, 0.4933, 0.3081], ["P", 0.125, 0.125, 0.2696], ["P", 0.375, 0.375, 0.2696], ["P", 0.125, 0.625, 0.2696], ["P", 0.375, 0.875, 0.2696], ["P", 0.625, 0.125, 0.2696], ["P", 0.875, 0.375, 0.2696], ["P", 0.625, 0.625, 0.2696], ["P", 0.875, 0.875, 0.2696], ["Ga", 0.0, 0.0, 0.2311], ["Ga", 0.25, 0.25, 0.2311], ["Ga", 0.0, 0.5, 0.2311], ["Ga", 0.25, 0.75, 0.2311], ["Ga", 0.5, 0.0, 0.2311], ["Ga", 0.75, 0.25, 0.2311], ["Ga", 0.5, 0.5, 0.2311], ["Ga", 0.75, 0.75, 0.2311], ["P", 0.125, 0.375, 0.1926], ["P", 0.375, 0.125, 0.1926], ["P", 0.125, 0.875, 0.1926], ["P", 0.375, 0.625, 0.1926], ["P", 0.625, 0.375, 0.1926], ["P", 0.875, 0.125, 0.1926], ["P", 0.625, 0.875, 0.1926], ["P", 0.875, 0.625, 0.1926], ["Ga", 0.0, 0.25, 0.1541], ["Ga", 0.25, 0.0, 0.1541], ["Ga", 0.0, 0.75, 0.1541], ["Ga", 0.25, 0.5, 0.1541], ["Ga", 0.5, 0.25, 0.1541], ["Ga", 0.75, 0.0, 0.1541], ["Ga", 0.5, 0.75, 0.1541], ["Ga", 0.75, 0.5, 0.1541], ["P", 0.125, 0.125, 0.1156], ["P", 0.375, 0.375, 0.1156], ["P", 0.125, 0.625, 0.1156], ["P", 0.375, 0.875, 0.1156], ["P", 0.625, 0.125, 0.1156], ["P", 0.875, 0.375, 0.1156], ["P", 0.625, 0.625, 0.1156], ["P", 0.875, 0.875, 0.1156], ["Ga", 0.0078, 0.9929, 0.0778], ["Ga", 0.2451, 0.2551, 0.077], ["Ga", 0.9972, 0.4956, 0.0743], ["Ga", 0.2527, 0.7479, 0.0781], ["Ga", 0.5097, 0.9985, 0.0761], ["Ga", 0.7489, 0.252, 0.076], ["Ga", 0.4951, 0.5061, 0.0779], ["Ga", 0.7506, 0.7509, 0.0752], ["P", 0.1267, 0.3741, 0.0334], ["P", 0.3817, 0.135, 0.0409], ["P", 0.1367, 0.8732, 0.0398], ["P", 0.3755, 0.6304, 0.0385], ["P", 0.6197, 0.3945, 0.0359], ["P", 0.8921, 0.1191, 0.0362], ["P", 0.635, 0.8815, 0.0339], ["P", 0.8718, 0.6235, 0.0347], ["Ga", 0.0585, 0.1976, 0.9953], ["Ga", 0.2742, 0.9986, 0.0039], ["Ga", 0.0267, 0.7361, 0.9999], ["Ga", 0.2449, 0.5254, 0.9963], ["Ga", 0.4548, 0.2961, 0.0032], ["Ga", 0.818, 0.9543, 0.9969], ["Ga", 0.4851, 0.7643, 0.9976], ["Ga", 0.6995, 0.5699, 0.9929], ["La", 0.3774, 0.0058, 0.85], ["La", 0.4485, 0.9984, 0.7459], ["O", 0.8461, 0.0002, 0.6471], ["N", 0.2761, 0.1842, 0.491], ["N", 0.1595, 0.1464, 0.4095], ["O", 0.4773, 0.6038, 0.7711], ["La", 0.8666, 0.5604, 0.6582], ["O", 0.1116, 0.4275, 0.8958], ["N", 0.1615, 0.5835, 0.7471], ["O", 0.9671, 0.9313, 0.8858], ["O", 0.3115, 0.8422, 0.7281], ["N", 0.9225, 0.8425, 0.9717], ["La", 0.6363, 0.2099, 0.847], ["La", 0.4604, 0.4649, 0.8253], ["La", 0.4741, 0.7381, 0.9025], ["N", 0.2031, 0.7319, 0.6253], ["O", 0.8395, 0.117, 0.8279], ["Lu", 0.5313, 0.6855, 0.5377], ["La", 0.155, 0.3288, 0.4519], ["La", 0.1852, 0.5051, 0.6119], ["O", 0.2557, 0.538, 0.8306], ["La", 0.9261, 0.1434, 0.8951], ["N", 0.5547, 0.2606, 0.5029], ["La", 0.1187, 0.3635, 0.8291], ["O", 0.0579, 0.52, 0.6744], ["O", 0.5783, 0.5861, 0.4075], ["La", 0.5062, 0.2256, 0.4398], ["La", 0.1944, 0.7065, 0.6908], ["La", 0.1658, 0.1464, 0.5534], ["N", 0.0266, 0.7295, 0.4969], ["La", 0.9065, 0.5928, 0.5418], ["O", 0.7565, 0.0346, 0.9516], ["La", 0.2392, 0.6697, 0.4945], ["Lu", 0.8943, 0.164, 0.7681], ["O", 0.7416, 0.2668, 0.9016], ["O", 0.0191, 0.1886, 0.7036], ["O", 0.5374, 0.0517, 0.805], ["O", 0.0881, 0.7594, 0.8131], ["O", 0.0222, 0.9349, 0.4328], ["La", 0.1484, 0.3832, 0.7177], ["O", 0.6314, 0.8772, 0.7504], ["N", 0.3772, 0.8822, 0.9719], ["N", 0.586, 0.9159, 0.8807], ["N", 0.7593, 0.7061, 0.8045], ["La", 0.4886, 0.0611, 0.526], ["O", 0.278, 0.3274, 0.5791], ["N", 0.5598, 0.5656, 0.8741], ["O", 0.8537, 0.4099, 0.5048], ["N", 0.8924, 0.8221, 0.5758], ["O", 0.9667, 0.263, 0.9532], ["La", 0.7076, 0.9156, 0.8168], ["La", 0.7726, 0.544, 0.8479], ["O", 0.3708, 0.0575, 0.5805], ["La", 0.2898, 0.7076, 0.7846], ["O", 0.6636, 0.3818, 0.8133], ["O", 0.7437, 0.1488, 0.7288], ["La", 0.5119, 0.7749, 0.4457], ["La", 0.2368, 0.0018, 0.4525], ["La", 0.1195, 0.6472, 0.8695], ["O", 0.5423, 0.2154, 0.6587], ["O", 0.7941, 0.3713, 0.6696], ["La", 0.3435, 0.2, 0.6407], ["La", 0.758, 0.2474, 0.973], ["O", 0.7237, 0.2481, 0.4381], ["La", 0.8278, 0.9082, 0.7111], ["O", 0.0615, 0.2661, 0.7751], ["La", 0.9787, 0.4887, 0.944], ["N", 0.3535, 0.3647, 0.4114], ["La", 0.9224, 0.1978, 0.6501], ["La", 0.5268, 0.0212, 0.9431], ["O", 0.5498, 0.8031, 0.5861], ["La", 0.333, 0.8325, 0.5842], ["La", 0.0662, 0.9667, 0.8243], ["O", 0.9768, 0.5048, 0.5979], ["O", 0.3559, 0.4019, 0.9711], ["La", 0.185, 0.9048, 0.9323], ["N", 0.9518, 0.976, 0.7646], ["O", 0.9125, 0.3991, 0.4111], ["O", 0.4883, 0.5913, 0.4846], ["O", 0.2604, 0.9854, 0.7912], ["N", 0.8031, 0.6814, 0.7135], ["N", 0.4613, 0.0025, 0.4324], ["N", 0.1316, 0.6288, 0.9688], ["La", 0.6351, 0.3007, 0.7041], ["O", 0.0928, 0.1169, 0.6192], ["O", 0.7046, 0.6114, 0.5274], ["La", 0.6974, 0.5111, 0.4685], ["O", 0.909, 0.6352, 0.8981], ["O", 0.7585, 0.4573, 0.9563], ["O", 0.2702, 0.3838, 0.6632], ["O", 0.9786, 0.0991, 0.5192], ["O", 0.9726, 0.5136, 0.8224], ["O", 0.5411, 0.2269, 0.962], ["La", 0.8156, 0.8191, 0.9172], ["La", 0.5504, 0.4246, 0.9238], ["N", 0.4423, 0.3003, 0.8754], ["N", 0.2745, 0.8186, 0.8762], ["Lu", 0.648, 0.6858, 0.7546], ["O", 0.3418, 0.0584, 0.9111], ["O", 0.6923, 0.048, 0.5434], ["N", 0.5875, 0.6659, 0.9637], ["O", 0.0858, 0.6237, 0.4087], ["O", 0.118, 0.1653, 0.866], ["O", 0.4417, 0.8386, 0.5077], ["Lu", 0.9825, 0.9006, 0.5272], ["La", 0.7164, 0.9261, 0.5947], ["O", 0.1493, 0.9233, 0.5561], ["La", 0.7908, 0.2098, 0.5043], ["La", 0.387, 0.3908, 0.5258], ["La", 0.2607, 0.2558, 0.9167], ["O", 0.2906, 0.7691, 0.4338], ["O", 0.0483, 0.8649, 0.6892], ["Lu", 0.9604, 0.7528, 0.4407], ["La", 0.0418, 0.8962, 0.6205], ["La", 0.1434, 0.0201, 0.7273], ["N", 0.7625, 0.7141, 0.4407], ["La", 0.9614, 0.6542, 0.7711], ["N", 0.1712, 0.098, 0.9697], ["O", 0.322, 0.125, 0.7071], ["O", 0.3499, 0.6182, 0.5548], ["O", 0.2125, 0.4677, 0.4953]]}, "structure_after_r2scan": {"lattice_angstrom": [[10.9, 0.0, 0.0], [0.0, 10.9, 0.0], [0.0, 0.0, 35.372]], "sites_fractional": [["Ga", 0.0395, 0.0444, 0.392], ["Ga", 0.2614, 0.2672, 0.3843], ["Ga", 0.0048, 0.5062, 0.3799], ["Ga", 0.2218, 0.725, 0.3863], ["Ga", 0.4845, 0.9955, 0.3793], ["Ga", 0.7992, 0.2901, 0.3909], ["Ga", 0.4706, 0.484, 0.3832], ["Ga", 0.7202, 0.6974, 0.39], ["P", 0.1298, 0.3786, 0.3441], ["P", 0.3755, 0.1319, 0.3433], ["P", 0.1242, 0.8826, 0.3503], ["P", 0.363, 0.6246, 0.346], ["P", 0.6317, 0.3731, 0.3497], ["P", 0.8823, 0.1302, 0.3526], ["P", 0.6237, 0.8629, 0.3505], ["P", 0.8675, 0.6264, 0.3456], ["Ga", 0.9998, 0.2494, 0.3089], ["Ga", 0.2492, 0.9975, 0.308], ["Ga", 0.0005, 0.7561, 0.3093], ["Ga", 0.2492, 0.5006, 0.306], ["Ga", 0.509, 0.2536, 0.3079], ["Ga", 0.7519, 0.001, 0.3115], ["Ga", 0.4963, 0.7484, 0.3086], ["Ga", 0.7465, 0.4968, 0.3078], ["P", 0.125, 0.125, 0.2696], ["P", 0.375, 0.375, 0.2696], ["P", 0.125, 0.625, 0.2696], ["P", 0.375, 0.875, 0.2696], ["P", 0.625, 0.125, 0.2696], ["P", 0.875, 0.375, 0.2696], ["P", 0.625, 0.625, 0.2696], ["P", 0.875, 0.875, 0.2696], ["Ga", 0.0, 0.0, 0.2311], ["Ga", 0.25, 0.25, 0.2311], ["Ga", 0.0, 0.5, 0.2311], ["Ga", 0.25, 0.75, 0.2311], ["Ga", 0.5, 0.0, 0.2311], ["Ga", 0.75, 0.25, 0.2311], ["Ga", 0.5, 0.5, 0.2311], ["Ga", 0.75, 0.75, 0.2311], ["P", 0.125, 0.375, 0.1926], ["P", 0.375, 0.125, 0.1926], ["P", 0.125, 0.875, 0.1926], ["P", 0.375, 0.625, 0.1926], ["P", 0.625, 0.375, 0.1926], ["P", 0.875, 0.125, 0.1926], ["P", 0.625, 0.875, 0.1926], ["P", 0.875, 0.625, 0.1926], ["Ga", 0.0, 0.25, 0.1541], ["Ga", 0.25, 0.0, 0.1541], ["Ga", 0.0, 0.75, 0.1541], ["Ga", 0.25, 0.5, 0.1541], ["Ga", 0.5, 0.25, 0.1541], ["Ga", 0.75, 0.0, 0.1541], ["Ga", 0.5, 0.75, 0.1541], ["Ga", 0.75, 0.5, 0.1541], ["P", 0.125, 0.125, 0.1156], ["P", 0.375, 0.375, 0.1156], ["P", 0.125, 0.625, 0.1156], ["P", 0.375, 0.875, 0.1156], ["P", 0.625, 0.125, 0.1156], ["P", 0.875, 0.375, 0.1156], ["P", 0.625, 0.625, 0.1156], ["P", 0.875, 0.875, 0.1156], ["Ga", 0.0075, 0.9921, 0.0776], ["Ga", 0.2451, 0.2546, 0.0773], ["Ga", 0.9968, 0.4955, 0.0742], ["Ga", 0.252, 0.7475, 0.078], ["Ga", 0.511, 0.9983, 0.0761], ["Ga", 0.7497, 0.2506, 0.0756], ["Ga", 0.4957, 0.5048, 0.078], ["Ga", 0.7515, 0.751, 0.0753], ["P", 0.125, 0.3708, 0.0339], ["P", 0.3823, 0.1345, 0.042], ["P", 0.1334, 0.8696, 0.0394], ["P", 0.3737, 0.6267, 0.0388], ["P", 0.619, 0.3914, 0.0362], ["P", 0.8917, 0.1154, 0.0357], ["P", 0.6375, 0.8815, 0.034], ["P", 0.8714, 0.6237, 0.0351], ["Ga", 0.0569, 0.195, 0.9949], ["Ga", 0.2738, 0.9977, 0.006], ["Ga", 0.0232, 0.7319, 0.9983], ["Ga", 0.2422, 0.5189, 0.9968], ["Ga", 0.4534, 0.2936, 0.0027], ["Ga", 0.8239, 0.9517, 0.994], ["Ga", 0.4888, 0.7602, 0.0001], ["Ga", 0.7004, 0.5613, 0.9939], ["La", 0.3907, 0.973, 0.8525], ["La", 0.4601, 0.9963, 0.7467], ["O", 0.833, 0.9912, 0.6433], ["N", 0.2892, 0.1749, 0.4958], ["N", 0.1568, 0.1576, 0.4132], ["O", 0.4816, 0.6117, 0.7691], ["La", 0.878, 0.5638, 0.6531], ["O", 0.111, 0.4156, 0.8925], ["N", 0.1693, 0.6042, 0.7399], ["O", 0.9032, 0.9231, 0.8697], ["O", 0.3189, 0.8584, 0.7235], ["N", 0.9262, 0.8403, 0.9675], ["La", 0.6232, 0.207, 0.8437], ["La", 0.4583, 0.4706, 0.8231], ["La", 0.4737, 0.7129, 0.9069], ["N", 0.1925, 0.7574, 0.6208], ["O", 0.832, 0.1465, 0.8286], ["Lu", 0.5143, 0.6916, 0.5359], ["La", 0.0843, 0.3038, 0.4614], ["La", 0.1926, 0.5314, 0.6055], ["O", 0.2489, 0.5261, 0.825], ["La", 0.9034, 0.1281, 0.8941], ["N", 0.5567, 0.2788, 0.4995], ["La", 0.1202, 0.3405, 0.8291], ["O", 0.074, 0.5287, 0.6665], ["O", 0.5825, 0.5968, 0.406], ["La", 0.5123, 0.2278, 0.4362], ["La", 0.1812, 0.7435, 0.6865], ["La", 0.1607, 0.1686, 0.5542], ["N", 0.0306, 0.7457, 0.4926], ["La", 0.899, 0.6238, 0.5373], ["O", 0.76, 0.034, 0.9502], ["La", 0.2291, 0.657, 0.4866], ["Lu", 0.89, 0.1641, 0.771], ["O", 0.7267, 0.2625, 0.9016], ["O", 0.0512, 0.2274, 0.7039], ["O", 0.5515, 0.0336, 0.8066], ["O", 0.0902, 0.7557, 0.8102], ["O", 0.0131, 0.9511, 0.4365], ["La", 0.1821, 0.4102, 0.7086], ["O", 0.6391, 0.8726, 0.7465], ["N", 0.3759, 0.8764, 0.9752], ["N", 0.5789, 0.8914, 0.8885], ["N", 0.7652, 0.6932, 0.8009], ["La", 0.4785, 0.078, 0.525], ["O", 0.2838, 0.3406, 0.5763], ["N", 0.5694, 0.5561, 0.8726], ["O", 0.8562, 0.4287, 0.4997], ["N", 0.8852, 0.8517, 0.5638], ["O", 0.9664, 0.2584, 0.9524], ["La", 0.7397, 0.9047, 0.814], ["La", 0.7738, 0.5276, 0.8428], ["O", 0.3617, 0.0758, 0.5819], ["La", 0.2926, 0.7151, 0.7792], ["O", 0.6489, 0.3729, 0.8065], ["O", 0.7745, 0.1623, 0.7194], ["La", 0.5133, 0.7876, 0.4448], ["La", 0.2451, 0.0059, 0.4545], ["La", 0.1244, 0.6387, 0.8651], ["O", 0.5557, 0.2238, 0.6532], ["O", 0.7952, 0.3778, 0.6659], ["La", 0.36, 0.2204, 0.6357], ["La", 0.7574, 0.2462, 0.9732], ["O", 0.7291, 0.252, 0.4367], ["La", 0.8336, 0.9079, 0.7089], ["O", 0.0812, 0.1893, 0.7829], ["La", 0.9803, 0.4825, 0.9406], ["N", 0.3737, 0.3716, 0.4114], ["La", 0.9146, 0.1935, 0.6581], ["La", 0.5291, 0.0097, 0.9452], ["O", 0.535, 0.8145, 0.5831], ["La", 0.3198, 0.8524, 0.5791], ["La", 0.0705, 0.9715, 0.8215], ["O", 0.9794, 0.5452, 0.5921], ["O", 0.3524, 0.3959, 0.9713], ["La", 0.195, 0.8895, 0.9357], ["N", 0.9185, 0.9701, 0.7699], ["O", 0.9219, 0.395, 0.4106], ["O", 0.4732, 0.5966, 0.4825], ["O", 0.2779, 0.9678, 0.7925], ["N", 0.8207, 0.6822, 0.7103], ["N", 0.4601, 0.0051, 0.4305], ["N", 0.1297, 0.6226, 0.9689], ["La", 0.6375, 0.3062, 0.7008], ["O", 0.0675, 0.1302, 0.6152], ["O", 0.6893, 0.619, 0.5265], ["La", 0.6877, 0.5204, 0.4676], ["O", 0.9094, 0.6234, 0.8933], ["O", 0.7656, 0.4545, 0.9572], ["O", 0.3028, 0.4124, 0.6571], ["O", 0.9912, 0.1441, 0.5066], ["O", 0.9676, 0.4765, 0.8129], ["O", 0.5397, 0.2191, 0.9629], ["La", 0.801, 0.7998, 0.9146], ["La", 0.5495, 0.4074, 0.9207], ["N", 0.4359, 0.3017, 0.8732], ["N", 0.2748, 0.7982, 0.88], ["Lu", 0.6557, 0.682, 0.7508], ["O", 0.3431, 0.0461, 0.911], ["O", 0.6862, 0.0748, 0.5416], ["N", 0.5908, 0.6622, 0.9659], ["O", 0.0898, 0.6305, 0.4083], ["O", 0.1059, 0.1446, 0.8699], ["O", 0.4394, 0.8513, 0.5055], ["Lu", 0.9826, 0.9291, 0.5159], ["La", 0.7093, 0.9363, 0.5891], ["O", 0.1384, 0.9506, 0.5497], ["La", 0.7781, 0.2309, 0.504], ["La", 0.3769, 0.3912, 0.517], ["La", 0.2518, 0.2374, 0.9173], ["O", 0.2929, 0.7758, 0.4316], ["O", 0.0517, 0.9169, 0.688], ["Lu", 0.9605, 0.7637, 0.4368], ["La", 0.0269, 0.9153, 0.6135], ["La", 0.16, 0.0584, 0.729], ["N", 0.7638, 0.7245, 0.4407], ["La", 0.9679, 0.6424, 0.7683], ["N", 0.1748, 0.0964, 0.9711], ["O", 0.3418, 0.1499, 0.7106], ["O", 0.3281, 0.6299, 0.5511], ["O", 0.1848, 0.4532, 0.4914]]}, "definitions": "The barrier for holes is the channel's valence edge less the insulator's, and that for electrons is the insulator's conduction edge less the channel's. By our own rule, the glass's valence edge passes over one filled level for every 20 anions, which in oxides usually puts it 0.2 to 0.7 eV under the highest, and with nitrogen can put it further. Its conduction edge passes over up to as many empty levels that are spread over fewer than ten atoms.", "run_times": ["r²SCAN and HSE06 on the channel's crystal in our DFT code (8 atoms): 15 s on 16 vCPUs (AMD EPYC).", "melt, quench and vibrations of the glass with PET-MAD, 6 runs (92 atoms): 1,698 to 2,398 s each on 4 vCPUs (AMD EPYC).", "r²SCAN relaxation of the glass in our DFT code, 6 runs (92 atoms): 297 to 1,045 s each on 16 vCPUs (AMD EPYC).", "levels of the glass in our DFT code, once with HSE06 and twice with dielectric-dependent PBE0, 6 runs (92 atoms): 598 to 1,269 s each on 16 vCPUs (AMD EPYC, Intel Xeon).", "melt and quench of the insulator on the channel with PET-MAD, 10 runs (209 atoms): 446 to 1,494 s each on 16 vCPUs (AMD EPYC, Intel Xeon).", "r²SCAN relaxation of the stack in our DFT code, 10 runs (209 atoms): 234 to 808 s each on 16 vCPUs (AMD EPYC, Intel Xeon)."]}